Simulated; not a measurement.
{"fragment": "SiH2CH3", "formula": "SiCH5", "covered_by": "Cl*, 10 in the cell, or 8.1 a nm²", "face": "tetragonal MoSi₂(112)", "about": "Part of a network of reactions for the thermal atomic layer deposition of MoSi2 on itself. The slab was cut from the crystal at rev-vdW-DF2's lattice (a = 3.215, c = 7.867 Å), and is 8.3 Å thick, with its lowest 57% of atoms held and Si outermost. In rev-vdW-DF2 it had the lowest surface energy of 19 endings of 9 low-index faces that aren't polar, each in its smallest cell, at chemical potentials midway between those of the film's equilibria with its two neighbouring solids. In rev-vdW-DF2's tests of this slab with Cl, CO and an adatom, a finer k-mesh than the energies' moved an energy of adsorption by up to 0.02 eV (1.8%), a wider cell (where the site was the same) by 0.03 eV (2.3%), and more held layers by 0.09 eV (7.4%), where the percentages are of those energies' mean size. Its outer atoms shift off their symmetric places, in patterns that lie within 0.02 eV a cell of one another. The film is taken to be this form of the crystal, though it may grow in another, or be amorphous.", "method": "Plane-wave PAW DFT in our DFT code. rev-vdW-DF2 made the structures and vibrations, from starts that learned potentials proposed, and r²SCAN+rVV10, optB88-vdW and RPBE are single points on those structures. optB88-vdW is close kin to rev-vdW-DF2, so their agreement shows little. RPBE has no dispersion, so it binds large fragments too weakly, to the slab and to each other. A star marks what is adsorbed. Energies are electronic, with no zero-point energy unless they say so. PET-MAD ran with D3 dispersion. The slab is Mo24Si60, with its lowest 48 atoms held, in a cell of 1.24 nm² by 25 Å, with a dipole correction. Its k-mesh is 2×2 shifted for structures and 3×3 for energies, which are extrapolated from a Gaussian smearing of 0.2 eV. Each energy had a search for lower electronic states. rev-vdW-DF2's also tested for a magnet, and the other methods have spin only where it found one. In a bond or a structure the slab's atoms are marked (s) and the layer's (l), and z is from the slab's highest atom under the layer alone. Atoms count as bonded within 1.22 times the sum of their covalent radii plus 0.1 Å, and hollows of different stacking aren't told apart. Wavenumbers are with the slab held still, so by the reduced mass the stretch of a bond to one of its atoms is too low, by up to about half where that atom is much the lighter. The layer is held still too, so the stretch of a heavy atom's bond to one of its light atoms can be several times too low. The layer's copies are spectators, and whatever the equation names is added to them. Every structure has that same count, which stay whole on the slab but are arranged anew, and its energy is taken against the layer alone, as its own search arranged it, which needn't be the lowest way. What is added can squeeze the spectators into the rest of a small cell, which can cost more than on a wide face at this coverage. Only a metal atom that is added, bare or in a complex, may bond to spectators, and not if one of its ligands is their like. Any other bond to one counts as another species, and so as another step. Whether such a layer would form, or last at a process's temperature, isn't tested here.", "the_layer_alone_in_rev-vdW-DF2": {"copies_by_their_bonds": {"Cl to 1 Si": 7, "Cl to 1 Mo and 1 Si": 3}, "it_rebuilds_the_face": "It moves atoms of the slab by up to about 1.3 Å."}, "known_errors": ["Against 9 binding energies of H, O and small molecules on Ru, Rh and Ir, derived from measurements, the mean absolute error was 0.33 eV (29% of the mean size) in rev-vdW-DF2, 0.49 (43%) in r²SCAN+rVV10, 0.33 (29%) in optB88-vdW and 0.29 (25%) in RPBE. In rev-vdW-DF2, all of them were too strong. RPBE's error is mostly that of NH₃ and two alkanes, which it binds too weakly or not at all. In rev-vdW-DF2, 7 differences between them of over 0.2 eV (0.61 on average) were 25% off, and 100% had the right sign. So rev-vdW-DF2 missed our pass mark (0.2 eV and 25%, with differences under 50% off and 85% right in sign). Trends between faces are barely tested. No measured case had a halogen, a precursor or a large ligand, or was on Mo or a compound.", "That check is of clean faces. Among spectators only two values were checked, water's binding among O on Ru and CO's barrier to burning among O on Rh (with 0.44 of a layer, against the measured 0.5), and the mean absolute error was 0.18 eV (20% of the mean size) in rev-vdW-DF2, 0.33 (37%) in r²SCAN+rVV10, 0.18 (21%) in optB88-vdW and 0.27 (30%) in RPBE. These are too few for a pass.", "A lower arrangement may exist. A fragment that is no step's reactant has seldom had such a start.", "Of 161 random states and tops on covered faces, a search twice as long from another seed found one lower by over 0.1 eV for 29 (18%), by 1.12 eV at most, and only a higher one for 25. It found one for 1 of the 2 that had none.", "In 14 random cases with no spin in the narrower cells, VASP's r²SCAN+rVV10 gave the saddles' heights over their two ends within 0.008 eV of this program's on average (1.0% of their mean size), and 0.04 eV at worst."], "search": "The learned potential PET-MAD relaxed 124 starts, and then 64 changes to the lowest. Some were set aside, as it bonded to a spectator (20 starts); a spectator rose out of contact with the slab (9 starts); one of the slab's atoms left its site (8 starts). Another learned potential relaxed the lowest again. DFT relaxed 4 of the proposed structures.", "reaction": "CH4(g) + SiH4(g) → SiH2CH3* + 1.5 H2(g)", "its_energy_eV": {"clean": {"rev-vdW-DF2": -0.62, "r²SCAN+rVV10": -0.67, "optB88-vdW": -0.66, "RPBE": -0.16}}, "in_rev-vdW-DF2": {"bonded": "Si to 1 Si", "bonded_on_the_clean_face": "Si to 1 Si", "bonds_to_the_slab_Å": {"Si5–Si(s)": [2.4]}, "own_bonds_Å": {"C1–H2": 1.1, "C1–H3": 1.1, "C1–H4": 1.1, "C1–Si5": 1.89, "Si5–H6": 1.49, "Si5–H7": 1.49}, "bader_charge_e": 0.21, "bader_charges_e": {"C1": -0.72, "H2": 0.03, "H3": 0.04, "H4": 0.0, "Si5": 2.13, "H6": -0.64, "H7": -0.64}, "work_function_eV": {"the_layer_alone": 5.7, "with_it": 5.37}, "wavenumbers_cm-1": "78 114 136 157 202 263 420 635 671 681 819 834 911 1230 1397 1411 2150 2175 2947 3018 3056", "to_the_nearest_spectators_Å": ["H3–Cl(l) 2.65", "H3–Cl(l) 3.16", "H4–Cl(l) 3.37"], "structure_Å": "C1 0.00 0.00 2.24; H2 0.17 0.67 3.09; H3 0.31 -1.01 2.52; H4 0.65 0.33 1.42; Si5 -1.83 0.01 1.78; H6 -2.44 -1.30 2.15; H7 -2.58 1.09 2.49; Si(s) -2.11 0.33 -0.59; Cl(l) -0.12 -3.57 1.97; Cl(l) 2.19 -2.26 0.32; Cl(l) 4.02 0.26 1.42"}, "doubts": ["Some of these results are doubtful; see the notes after them."], "notes_on_the_results": {"doubts": ["SiH2CH3*, with the layer, moves an atom of the slab by about 1.88 Å, so it doesn't simply lie on the face as that was cut.", "In rev-vdW-DF2 2 of 4 starts of SiH2CH3* didn't stay as they were. The lowest of those moved an atom of the surface by 1.9 Å, 0.12 eV below the given state, which may be short-lived."]}, "run_times": ["a search for a fragment's layers with the learned potential PET-MAD (102 atoms): 1,778 s on 16 vCPUs (AMD EPYC).", "anneals by molecular dynamics, and relaxations with a learned potential, and not DFT (94 atoms): 93 s on one shared H100.", "relaxations with a learned potential, and not DFT, 2 runs (94 to 101 atoms): 1 to 2 s each on one shared H100.", "rev-vdW-DF2 relaxation of a slab in our DFT code, 9 runs (94 to 101 atoms): 45 to 313 s each on 16 vCPUs (AMD EPYC, Intel Xeon).", "rev-vdW-DF2 single point on a slab in our DFT code, with a search for lower electronic states, 3 runs (94 to 101 atoms): 82 to 233 s each on 16 vCPUs (AMD EPYC, Intel Xeon).", "a search for a fragment's poses with the learned potential PET-MAD (91 atoms): 334 s on 16 vCPUs (AMD EPYC).", "a search for a fragment's poses among spectators with the learned potential PET-MAD (101 atoms): 1,447 s on 16 vCPUs (Intel Xeon).", "r²SCAN+rVV10 single point on a slab in our DFT code, with a search for lower electronic states, 2 runs (94 to 101 atoms): 91 to 271 s each on 16 vCPUs (AMD EPYC, Intel Xeon).", "optB88-vdW single point on a slab in our DFT code, with a search for lower electronic states, 2 runs (94 to 101 atoms): 32 to 109 s each on 16 vCPUs (AMD EPYC, Intel Xeon).", "RPBE single point on a slab in our DFT code, with a search for lower electronic states, 2 runs (94 to 101 atoms): 29 to 68 s each on 16 vCPUs (AMD EPYC, Intel Xeon).", "rev-vdW-DF2 force constants of an adsorbate by finite differences in our DFT code, 2 runs (101 atoms): 278 to 324 s each on 16 vCPUs (AMD EPYC, Intel Xeon)."]}